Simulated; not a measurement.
{"formula": "BaTa2S6", "space_group": "C2/m", "property": "refractive index and optical absorption", "method": {"name": "r²SCAN+rVV10 by independent particles, moved to HSE06's gap, without excitons, local fields, phonons or spin–orbit coupling", "program": "dft", "known_error": "In our tests on 54 crystals with direct gaps over 1.2 eV, it missed the refractive index measured below the gap by 3% on average, while Abbe numbers were about a quarter too high, and absorption near the edge was often only half the measured."}, "notes": ["The onsets share the error of HSE06's gap. In our tests on 150 semiconductors to which it gave 1 to 4 eV, HSE06 missed the measured gap by 0.3 eV on average, and was up to about 1 eV too narrow in ionic ones.", "The remaining notes are on the crystal's structure and ground state.", "The gap in r²SCAN+rVV10 is typically 20 to 30% too narrow, by our tests."], "caution": "Some of these results are doubtful; see the notes after them.", "values": {"refractive_index_at_long_wavelengths": 2.71, "electronic_permittivity": 7.34, "refractive_index_at_589_nm": 3.27, "refractive_index_at_589_nm_by_polarisation": {"nearly perpendicular to the ab plane": 2.96, "at 7° from a": 3.35, "along b": 3.48}, "birefringence_at_long_wavelengths": 0.179, "birefringence_at_589_nm": 0.515, "abbe_number": null, "onset_of_direct_absorption_at_1_per_μm_eV": 2.11, "onset_above_band_gap_eV": 0.16, "onset_of_direct_absorption_at_10_per_μm_eV": 2.41, "direct_absorption_at_589_nm_per_μm": 0.93, "efficiency_of_an_ideal_solar_cell_0.5_μm_thick_by_direct_absorption_percent": 18.4}, "structure": {"cell": {"a": 11.605, "b": 4.714, "c": 9.308, "beta": 110.54}, "sites": [["Ba", "2a", 0, 0, 0], ["Ta", "4i", 0.1742, 0, 0.6173], ["S", "4i", -0.0038, 0, 0.6685], ["S", "4i", 0.3126, 0, 0.451], ["S", "4i", 0.3105, 0, 0.861]], "relaxed_in": "r²SCAN+rVV10", "starting_structure": "a calculated one from the Alexandria database"}, "ground_state": {"method": "r²SCAN+rVV10", "program": "dft", "energy_above_hull_meV_per_atom": 123, "magnetic_order": "none"}, "notes_on_the_results": {"notes": ["Every transition is moved up by 0.53 eV, which makes the least direct gap 2.06 eV, as in HSE06. The band gap in HSE06 is 1.95 eV, and without phonons nothing is absorbed between the two.", "The transition across r²SCAN+rVV10's least direct gap, at Γ, is allowed: its Kane energy 2|p|²/m is 1.07 eV, as a mean over polarisations.", "Some polarisation reaches 1 per μm at 2.07 eV, and at 2.39 eV all of them do, a spread of 0.33 eV. The first polarisation lies along b and the last at 32° from c, 90° apart.", "Up to 9 eV, the mean ε₂, smoothed by 0.1 eV, has peaks of 11 at 3.3 eV, 5.6 at 5.3 eV and 6.1 at 7.2 eV.", "Light of 589 nm lies above the direct gap, so the index there is the real part of a complex one, which we haven't tested and which can change fast with the wavelength. The mean index rises by 0.4605 from 656 to 486 nm, for an Abbe number of 4.9, which doesn't count, since the crystal absorbs at or near those wavelengths.", "Sunlight (AM1.5G) offers 15.8 mA/cm² above the band gap of 1.95 eV, of which a film 500 nm thick on a mirror, with no reflection at its front, absorbs 12.2 by direct transitions. With only the radiative loss of a perfect absorber with that gap, a film's efficiency would be 18.4%."]}, "run_times": {"this_property": ["HSE06 single point with band energies (9 atoms, 81 k-points, bands at 11 k-points): 20 s on 16 vCPUs (AMD EPYC).", "r²SCAN+rVV10 single point with independent-particle optics (9 atoms, 72 k-points, 36-point k-mesh for the optics, 95 bands, k·p interpolation between the k-points): 45 s on 4 vCPUs (AMD EPYC).", "r²SCAN+rVV10 single point with independent-particle optics (9 atoms, 72 k-points, 1 k-point for the optics, 32 empty bands): 26 s on 4 vCPUs (AMD EPYC).", "Together these used 10 vCPU-minutes."]}}